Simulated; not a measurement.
{"formula": "ScInSn", "space_group": "P2_1/c", "property": "Mössbauer parameters", "of": {"nucleus": "119Sn"}, "method": {"name": "r²SCAN", "program": "dft", "known_error": "In our tests its isomer shifts missed 27 measured ones by 0.12 mm/s on average, and its splittings were typically a quarter off, and too large for tin(II)."}, "notes": ["The parameters are for atoms at rest. Velocities are for the γ ray of 23.87 keV. The splitting has the sign of eQVzz, for the excited level's tabulated quadrupole moment Q of −132 mb (Stone, IAEA, INDC(NDS)-0833, 2021).", "The isomer shift is against CaSnO₃ or SnO₂, from the density at the nucleus by a straight line that is fitted to the measured shifts of 27 sites. How well it ranks similar crystals hasn't been tested.", "Spin–orbit coupling is left out, which can move the gradients at and beside In and Sn. In our tests it moved some heavy elements' by next to nothing, and Bi's in Bi₂Se₃ by over half.", "Where the asymmetry is near 1, the signs and Vzz's axis say little."], "values": {"sites": {"Sn": {"isomer_shift_mm_per_s": 2.09, "quadrupole_splitting_mm_per_s": 1.57, "Vzz_1e21_V_per_m2": -16.6, "asymmetry": 0.95, "Vzz_axis": "towards a neighbouring Sc"}}}, "structure": {"cell": {"a": 8.372, "b": 5.924, "c": 6.161, "beta": 110.59}, "sites": [["Sc", "4e", 0.1625, 0.1155, 0.1987], ["In", "4e", 0.4834, 0.2033, 0.6391], ["Sn", "4e", 0.1601, 0.6124, 0.1952]], "relaxed_in": "r²SCAN", "starting_structure": "a calculated one from the Alexandria database"}, "ground_state": {"method": "r²SCAN", "program": "dft", "energy_above_hull_meV_per_atom": 54, "magnetic_order": "none"}, "notes_on_the_results": {"notes": ["By Löwdin's projections, Sn's valence shell holds 1.45 s and 2.91 p electrons, of which the p orbital along the axis of Vzz holds 1.11 electrons, and the two across it 0.90 each on average. These counts move charge from anions to cations, so they compare only between sites with like neighbours, and to about 0.03 electron. In our tests such counts followed large changes of a gradient, but not always those of about 10%. In a few test crystals an s electron was worth about +3.6 mm/s of shift, and a p electron −0.4.", "The remaining notes are on the crystal's structure and ground state.", "Another structure of this formula, one from Alexandria in space group Cmcm, lies 43 meV per atom below the crystal."]}, "run_times": {"this_property": ["r²SCAN single point with electric field gradients, 2 runs (12 atoms): 13 s (336 k-points) and 51 s (648 k-points) on 16 vCPUs (Intel Xeon).", "r²SCAN single point (12 atoms, 336 k-points): 32 s on 16 vCPUs (Intel Xeon).", "Together these used 26 vCPU-minutes."]}}